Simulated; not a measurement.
{"formula": "KCuAsCl6", "space_group": "C2", "property": "refractive index and optical absorption", "method": {"name": "r²SCAN+rVV10 by independent particles, moved to HSE06's gap, without excitons, local fields, phonons or spin–orbit coupling", "program": "dft", "known_error": "We have no test on magnets, and in our tests on 54 other crystals with direct gaps over 1.2 eV, it missed the refractive index measured below the gap by 3% on average."}, "notes": ["The onsets share the error of HSE06's gap. In our tests on 44 magnetic insulators of 3d metals, HSE06 missed the measured gap, mostly an edge of absorption, by 0.7 eV on average, and was usually too wide.", "The remaining notes are on the crystal's structure and ground state.", "r²SCAN binds monovalent Cu in halides too weakly against divalent Cu and the metal, by 0.3 to 0.5 eV for each Cu atom in our tests against measurement. So it makes the real CuCl, CuBr and CuI unstable, and halides with less Cu too stable.", "Without a U, the gap in r²SCAN+rVV10 of a compound with moments on an open d shell can be several times too narrow.", "r²SCAN+rVV10 can choose the wrong magnetic order, or give one to a crystal that really has none."], "caution": "Some of these results are doubtful; see the notes after them.", "values": {"refractive_index_at_long_wavelengths": 1.92, "electronic_permittivity": 3.69, "refractive_index_at_589_nm": 2.01, "refractive_index_at_589_nm_by_polarisation": {"at 20° from c": 1.95, "along b": 2.04, "at 26° from a": 2.05}, "birefringence_at_long_wavelengths": 0.077, "birefringence_at_589_nm": 0.105, "abbe_number": null, "onset_of_direct_absorption_at_1_per_μm_eV": 2.39, "onset_above_band_gap_eV": 0.11, "onset_of_direct_absorption_at_10_per_μm_eV": 4.83, "direct_absorption_at_589_nm_per_μm": 0, "efficiency_of_an_ideal_solar_cell_0.5_μm_thick_by_direct_absorption_percent": 10.6}, "structure": {"cell": {"a": 6.774, "b": 10.902, "c": 6.527, "beta": 96.16}, "sites": [["K", "2a", 0, 0, 0], ["Cu", "2b", 0, 0.691, 0.5], ["As", "2b", 0, 0.3467, 0.5], ["Cl", "4c", 0.1123, 0.5477, 0.735], ["Cl", "4c", 0.1604, 0.2119, 0.7354], ["Cl", "4c", 0.1876, 0.8409, 0.6816]], "relaxed_in": "r²SCAN+rVV10", "starting_structure": "a calculated one from the Alexandria database"}, "ground_state": {"method": "r²SCAN+rVV10", "program": "dft", "energy_above_hull_meV_per_atom": 65, "magnetic_order": "antiferromagnetic"}, "notes_on_the_results": {"notes": ["Every transition is moved up by 1.25 eV, which makes the least direct gap 2.38 eV, as in HSE06. The band gap in HSE06 is 2.28 eV, and without phonons nothing is absorbed between the two.", "The transition across r²SCAN+rVV10's least direct gap is weak: its Kane energy 2|p|²/m is 0.04 eV, as a mean over polarisations. That is summed over the 2 transitions within about 0.03 eV of the lowest. The first transition at that point whose mean Kane energy is 1 eV or more lies 2.49 eV higher.", "Some polarisation reaches 1 per μm at 2.38 eV, and at 2.59 eV all of them do, a spread of 0.21 eV. The first polarisation lies at 3° from a and the last along b, 90° apart. In between, the strongest absorption falls back to 2.0 per μm, at 2.59 eV.", "Up to 9 eV, the mean ε₂, smoothed by 0.1 eV, has 5 peaks, of which the lowest in energy and the most prominent are 0.36 at 2.5 eV, 0.93 at 3.7 eV, 5.6 at 5.7 eV and 4.4 at 6.8 eV.", "The mean index rises by 0.0201 from 656 to 486 nm, for an Abbe number of 50.3, which doesn't count, since the crystal absorbs at or near those wavelengths.", "The mean indices, the absorption, its onsets and the efficiency are from n and k averaged over the three principal polarisations, whose permittivities are the eigenvalues of the complex tensor. The electronic permittivity is the mean of those eigenvalues in the static limit, and so needn't be the mean index squared.", "Sunlight (AM1.5G) offers 9.3 mA/cm² above the band gap of 2.28 eV, of which a film 500 nm thick on a mirror, with no reflection at its front, absorbs 5.8 by direct transitions. With only the radiative loss of a perfect absorber with that gap, a film's efficiency would be 10.6%. That is as uncertain as the absorption near the edge.", "The shift exceeds the gap that it corrects, so the strength of the absorption near the edge is uncertain. Where that absorption is strong, the index is uncertain too, even at long wavelengths. In a magnet one shift for all transitions is crude, and those within an ion's own shell, which colour many such crystals, are missing. Local fields, which are strong in a molecule or a molecular ion, would lower the index most along its bonds, and can halve the birefringence."]}, "run_times": {"this_property": ["HSE06 single point with band energies (18 atoms, 18 k-points, bands at 6 k-points, spin-polarised): 86 s on 16 vCPUs (Intel Xeon).", "r²SCAN+rVV10 single point with independent-particle optics (18 atoms, 90 k-points, 45-point k-mesh for the optics, 171 bands, k·p interpolation between the k-points, spin-polarised): 82 s on 16 vCPUs (Intel Xeon).", "r²SCAN+rVV10 single point with independent-particle optics (18 atoms, 90 k-points, 1 k-point for the optics, 28 empty bands, spin-polarised): 55 s on 16 vCPUs (Intel Xeon).", "Together these used 59 vCPU-minutes."]}}